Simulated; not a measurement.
{"formula": "RbTlIn2Br8", "space_group": "I-4", "property": "refractive index and optical absorption", "method": {"name": "r²SCAN+rVV10 by independent particles, moved to HSE06's gap, without excitons, local fields, phonons or spin–orbit coupling", "program": "dft", "known_error": "In our tests on 54 crystals with direct gaps over 1.2 eV, it missed the refractive index measured below the gap by 3% on average, while Abbe numbers were about a quarter too high, and absorption near the edge was often only half the measured."}, "notes": ["If p, d or f levels of Tl form a band edge, spin–orbit coupling mixes them, which can brighten a weak or forbidden transition, though not one that parity forbids.", "The onsets share the error of HSE06's gap. In our tests on ten halides of Tl or Pb, HSE06 without spin–orbit coupling missed the measured gap by 0.3 eV on average, either way.", "In our tests on five halides of Tl or Pb, HSE06's gap with the coupling was 0.4 to 1.0 eV narrower than the measured one.", "Coordinates of k are in the reciprocal axes of the conventional cell.", "The remaining notes are on the crystal's structure and ground state.", "Without spin–orbit coupling, the gap in r²SCAN+rVV10 of a halide of Tl or Pb is typically about 10% too narrow.", "With spin–orbit coupling a gap in r²SCAN+rVV10 is usually too narrow, so it needn't be nearer the real one than the gap without."], "caution": "Some of these results are doubtful; see the notes after them.", "structure": {"cell": {"a": 7.252, "c": 16.228}, "sites": [["Rb", "2a", 0, 0, 0], ["Tl", "2c", 0, 0.5, 0.25], ["In", "2b", 0, 0, 0.5], ["In", "2d", 0, 0.5, 0.75], ["Br", "8g", 0.1552, 0.2448, 0.4132], ["Br", "8g", 0.1613, 0.7454, 0.8341]], "relaxed_in": "r²SCAN+rVV10", "starting_structure": "a calculated one from the Alexandria database"}, "values": {"refractive_index_at_long_wavelengths": 1.88, "electronic_permittivity": 3.52, "refractive_index_at_589_nm": 1.93, "refractive_index_at_589_nm_by_polarisation": {"across c": 1.94, "along c": 1.93}, "birefringence_at_long_wavelengths": 0.013, "birefringence_at_589_nm": 0.014, "abbe_number": 21, "onset_of_direct_absorption_at_1_per_μm_eV": 4.06, "onset_above_band_gap_eV": 0.1, "onset_of_direct_absorption_at_10_per_μm_eV": 4.16, "direct_absorption_at_589_nm_per_μm": 0, "efficiency_of_an_ideal_solar_cell_0.5_μm_thick_by_direct_absorption_percent": 0.0}, "ground_state": {"method": "r²SCAN+rVV10", "program": "dft", "energy_above_hull_meV_per_atom": 23, "magnetic_order": "none"}, "notes_on_the_results": {"notes": ["Every transition is moved up by 0.64 eV, which makes the least direct gap 4.06 eV, as in HSE06. The band gap in HSE06 is 3.96 eV, and without phonons nothing is absorbed between the two.", "The transition across r²SCAN+rVV10's least direct gap, at a point near k = (0.24, 0.37, 1), is weak: its Kane energy 2|p|²/m is 0.46 eV, as a mean over polarisations (0.32 across c and 0.73 along c). The first transition at that point whose mean Kane energy is 1 eV or more lies 1.00 eV higher.", "Up to 11 eV, the mean ε₂, smoothed by 0.1 eV, has peaks of 2.0 at 5.1 eV, 5.2 at 6.6 eV and 4.3 at 8.4 eV.", "Spin–orbit coupling, which is left out, narrows the least direct gap by 0.16 eV, and may move the onsets by as much."]}, "run_times": {"this_property": ["HSE06 single point with band energies (12 atoms, 16 k-points, bands at 4 k-points): 42 s on 16 vCPUs (Intel Xeon).", "r²SCAN+rVV10 single point with independent-particle optics (12 atoms, 36 k-points, 18-point k-mesh for the optics, 125 bands, k·p interpolation between the k-points): 25 s on 4 vCPUs (AMD EPYC).", "r²SCAN+rVV10 single point with independent-particle optics (12 atoms, 36 k-points, 1 k-point for the optics, 30 empty bands): 30 s on 4 vCPUs (AMD EPYC).", "Together these used 15 vCPU-minutes."]}}